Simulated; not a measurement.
{"formula": "La2ScNiIr2Sn3", "space_group": "Amm2", "property": "Mössbauer parameters", "of": {"nucleus": "193Ir"}, "method": {"name": "r²SCAN", "program": "dft", "known_error": "These runs use's own PAW data, which differ from the ground state's."}, "notes": ["Spin–orbit coupling is left out, which can move the gradients at and beside Ir and Sn. In our tests it moved some heavy elements' by next to nothing, and Bi's in Bi₂Se₃ by over half.", "Where the asymmetry is near 1, the signs and Vzz's axis say little."], "values": {"sites": {"Ir": {"isomer_shift_mm_per_s": 1.0, "quadrupole_splitting_mm_per_s": 5.69, "Vzz_1e21_V_per_m2": 32.5, "asymmetry": 0.93, "Vzz_axis": "along a"}}}, "structure": {"cell": {"a": 4.043, "b": 12.663, "c": 7.556}, "sites": [["La", "4d", 0, 0.2074, 0], ["Sc", "2a", 0, 0, 0.3888], ["Ni", "2a", 0, 0, 0.7759], ["Ir", "4e", 0.5, 0.1437, 0.2977], ["Sn", "2b", 0.5, 0, 0.0289], ["Sn", "4e", 0.5, 0.1208, 0.6645]], "relaxed_in": "r²SCAN", "starting_structure": "a calculated one from the Open Quantum Materials Database"}, "ground_state": {"method": "r²SCAN", "program": "dft", "energy_above_hull_meV_per_atom": 97, "magnetic_order": "none"}, "notes_on_the_results": {"notes": ["The parameters are for atoms at rest. Velocities are for the γ ray of 73 keV. The splitting has the sign of eQVzz, for the ground level's tabulated quadrupole moment Q of +751 mb (Stone, IAEA, INDC(NDS)-0833, 2021).", "By Löwdin's projections in the DFT code, Ir's d orbitals hold 8.19 electrons, and dxy + dx²−y² − (dxz + dyz)/2 − dz² is −0.06, with z along the axis of Vzz. These counts move charge from anions to cations, so they compare only between sites with like neighbours, and to about 0.03 electron. A positive imbalance makes Vzz more positive, but uneven p orbitals, which aren't counted, often outweigh it.", "The isomer shift is against Ir metal, from the density at the nucleus by a straight line that is fitted to the measured shifts of 7 sites. So few sites make the known error itself unsure, and five of them are complex ions, which we calculated in salts of our own choice."]}, "run_times": {"this_property": ["r²SCAN single point with electric field gradients (9 atoms, 2,112 k-points): 68 s on 16 vCPUs (Intel Xeon).", "r²SCAN single point with electric field gradients on a coarser k-mesh as a check (9 atoms, 960 k-points): 57 s on 4 vCPUs (AMD EPYC).", "r²SCAN single point (9 atoms, 480 k-points): 53 s on 4 vCPUs (AMD EPYC).", "Together these used 25 vCPU-minutes."]}}